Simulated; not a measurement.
{"formula": "Ni(ClO4)2", "space_group": "R-3", "property": "band gap", "method": {"name": "HSE06, without phonons or spin–orbit coupling", "program": "dft", "known_error": "In our tests on 44 magnetic insulators of 3d metals, HSE06 missed the measured gap, mostly an edge of absorption, by 0.7 eV on average, and was usually too wide."}, "notes": ["The least direct gap is taken within one spin.", "HSE06's band edges were sought on its k-mesh, at points where the ground state's bands lie at or near their edges, and where its own levels pointed to a narrower gap. So a place that symmetry doesn't fix is usually taken from those bands, and is only rough.", "Excitations within a partly filled d shell can absorb light far below this gap.", "Coordinates of k are in the reciprocal axes of the conventional cell.", "The remaining notes are on the crystal's structure and ground state.", "r²SCAN+rVV10 can choose the wrong magnetic order, or give one to a crystal that really has none."], "caution": "The crystal's structure or ground state is in some doubt; see the notes after the results.", "values": {"band_gap_eV": 5.51, "gap_type": "between opposite spins", "valence_top_at": "zone-boundary point k = (0, 0.5, 1)", "conduction_bottom_at": "near k = (0.17, 0.1, 0.5)", "least_direct_gap_eV": 5.66, "least_direct_gap_at": "near k = (0.4, 0.07, 0.83)"}, "structure": {"cell": {"a": 4.725, "c": 20.99}, "sites": [["Ni", "3a", 0, 0, 0], ["Cl", "6c", 0, 0, 0.2512], ["O", "6c", 0, 0, 0.1842], ["O", "18f", 0.0132, 0.2968, 0.7243]], "relaxed_in": "r²SCAN+rVV10", "starting_structure": "a calculated one from the Materials Project"}, "ground_state": {"method": "r²SCAN+rVV10", "program": "dft", "energy_above_hull_meV_per_atom": 164, "band_gap_eV": 3.09, "magnetic_order": "ferromagnetic", "kind_of_order_is_decided_in_this_method": false}, "notes_on_the_results": {"notes": ["The valence top is in the majority spin, and the conduction bottom in the other.", "The remaining notes are on the crystal's structure and ground state.", "The magnetic order is undecided, since the lowest states are too close to rank with confidence."]}, "run_times": {"this_property": ["HSE06 single point with band energies (11 atoms, 49 k-points, bands at 6 k-points, spin-polarised): 26 s on 16 vCPUs (AMD EPYC)."]}}